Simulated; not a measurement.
{"formula": "MgTaV2O6", "space_group": "P1", "property": "lattice thermal conductivity", "of": {"temperature_K": 300}, "method": {"name": "the phonons' Boltzmann equation with three-phonon, four-phonon and isotope scattering but none by spins, and wave-like tunnelling between branches, on forces from r²SCAN+U", "program": "The DFT code, phono3py 4.13 and FourPhonon 1.3, with our own scripts for the force constants", "known_error": "Our test against measurement left out runs that failed such a check."}, "notes": ["Ta and V are ordered here on sites with like surroundings, over which a real sample may mix them at random. The conductivity is the ordered model's. Scattering by disorder is left out, so the disordered alloy's may be several times lower, above all where it mixes unlike masses.", "The forces are those of the antiferromagnetic state that was calculated, at 0 K. Heat that the spins carry is left out, and so is their scattering of phonons. That scattering would lower the lattice's part, above all where the spins are disordered. In our test at 300 K, MnF₂, MnO and MnTe, and NiO and Fe₂O₃ with a U, came out at 0.7 to 1.4 times their measured conductivities, but Cr₂O₃ at 3.4 times.", "An element's sites are numbered in the order in which the structure lists them.", "Wavevectors q are in the reciprocal axes of the conventional cell.", "The values leave out spin–orbit coupling.", "The remaining notes are on the crystal's structure and ground state.", "In our tests on oxides, the gap in r²SCAN with a U missed measured ones by 0.5 eV on average, and was about as often too wide as too narrow.", "r²SCAN+U can choose the wrong magnetic order, or give one to a crystal that really has none.", "With a U, an order of the d orbitals can distort a crystal far more than it really does."], "caution": "Some of these results are doubtful; see the notes after them.", "structure": {"cell": {"a": 5.128, "b": 5.149, "c": 5.522, "alpha": 62.7, "beta": 89.69, "gamma": 60.25}, "sites": [["Mg", "1a", 0, 0, 0], ["Ta", "1a", 0.502, 0.9885, 0.5125], ["V", "1a", 0.2045, 0.5867, 0.6146], ["V", "1a", 0.7043, 0.5929, 0.1075], ["O", "1a", 0.121, 0.0919, 0.3179], ["O", "1a", 0.3077, 0.0791, 0.8108], ["O", "1a", 0.4287, 0.455, 0.3192], ["O", "1a", 0.6128, 0.4913, 0.8163], ["O", "1a", 0.7902, 0.785, 0.3194], ["O", "1a", 0.897, 0.7876, 0.8185]], "relaxed_in": "r²SCAN+U (U = 1 eV on V)", "starting_structure": "a calculated one from the Alexandria database"}, "values": {"conductivity_W_per_m_K": null}, "ground_state": {"method": "r²SCAN+U", "program": "dft", "energy_above_hull_meV_per_atom": 32, "magnetic_order": "antiferromagnetic"}, "notes_on_the_results": {"notes": ["Those differ slightly, which adds to the error of any difference between the runs, and can by itself fail a check.", "The conductivity isn't settled, since the fitted force constants miss the cubic forces by 35.7%, where the limit is 25%. That is a failure of the fit, which in a magnet or a metal can come of the electrons changing their state as the atoms move.", "The solution itself came to 8.89 W/(m K), as a mean over directions. That and the figures below may be far off, and count as no values. The force constants were fitted to the forces in 142 randomly displaced supercells, with Born charges found by perturbation theory with PBEsol+U, on the crystal as relaxed in that, with a U of 2.4 eV on V.", "By direction, the solution came to 9.05 W/(m K) along a, 9.14 along b and 9.09 along c, and its principal values are 8.40, 8.97 and 9.32. The lowest lies 25° from the normal to a and c.", "The heat capacity is 2.91 MJ/(m³ K). In displacements as large as classical thermal motion's, the cubic forces are 18% of the harmonic ones. The strongest bonds set that figure, which says little of a loosely held atom. Over all the modes, most of which carry little heat, the phonons' widths are on average 1.4% of their frequencies. Four-phonon collisions make 3% of the scattering of those that carry the heat.", "Half of the heat is carried by phonons below 60 cm⁻¹, and nine tenths below 171, in a spectrum that reaches 713. Half is carried by free paths of over 75 nm, in modes that hold 0.47% of the heat capacity. Half is carried by phonons that are faster than 3.4 km/s, and half by those that live longer than 20 ps. These medians follow whichever modes still carry the heat, so more scattering can raise them.", "By frequency, 31% of the heat is carried below 50 cm⁻¹, and from there, in steps of 25 cm⁻¹, the shares are 30, 20, 6, 1, 1, 1, 2 and 2%, with 5% above 250. By branch, counted from the lowest at each wavevector, the first 6 carry 28, 33, 29, 1, 1 and 1%, and the other 24 together 7%.", "These are the 8 modes with the largest shares of the heat on this mesh of 1,089 wavevectors, each with its number of equivalent wavevectors, its frequency, speed and lifetime, and their joint share: branch 3 at q = (1/11, 1/11, 0), ×2, 50 cm⁻¹, 6.7 km/s, 56 ps, 3.6%; branch 3 at q = (0, 0, 1/9), ×2, 53 cm⁻¹, 6.5 km/s, 56 ps, 3.6%; branch 3 at q = (1/11, 0, 0), ×2, 47 cm⁻¹, 6.4 km/s, 54 ps, 3.1%; branch 3 at q = (0, 1/11, 1/9), ×2, 52 cm⁻¹, 6.5 km/s, 40 ps, 2.5%; branch 2 at q = (1/11, 1/11, 1/9), ×2, 36 cm⁻¹, 3.9 km/s, 110 ps, 2.3%; branch 2 at q = (0, 1/11, 0), ×2, 30 cm⁻¹, 3.8 km/s, 100 ps, 2.1%; branch 1 at q = (0, 1/11, 0), ×2, 27 cm⁻¹, 3.4 km/s, 130 ps, 2.0%; branch 1 at q = (1/11, 0, −1/9), ×2, 29 cm⁻¹, 3.4 km/s, 120 ps, 2.0%. The modes nearest Γ also stand for the longer waves that the mesh misses, so their shares, and those of the lowest frequencies, depend on the mesh.", "It would be 3% higher without four-phonon scattering, the same with one isotope of each element, and the same by relaxation times, which treat every collision as resisting the flow. Tunnelling between modes gives 3% of it, or 0.22 W/(m K), which is left out of the shares of the heat above. Our own correction for the longest sound waves, which phono3py's mesh samples poorly, gives 16% of the conductivity. In grains of 100 nm, whose walls scatter every phonon, it is 4.80 W/(m K), or 54% as much. That includes 0.23 W/(m K) of tunnelling, which was calculated again with the walls' scattering added to the modes' widths. Of the heat in those grains, tunnelling aside, half is carried below 83 cm⁻¹ and nine tenths below 241, and the lowest three branches carry 81%.", "By the fitted force constants, the lowest optical mode at Γ is 174 cm⁻¹, with 48% of its kinetic energy on V (45% on V1) and 36% on Ta; and the lowest mode of the waves that double the cell, at q = (0, 0, 1/2), is 94 cm⁻¹, moving the atoms mostly along b, with 77% of its kinetic energy on Ta, 12% on V and 10% on O. A mode can be low because its atoms are heavy, so these shares needn't show which atom is held most loosely.", "A separate calculation of its harmonic spectrum, by frozen waves, found no imaginary mode at its own wavevectors.", "The remaining notes are on the crystal's structure and ground state.", "The crystal's relaxation began in space group R3 with 10 atoms in the primitive cell, and didn't keep that symmetry.", "Against the structure on which the magnetic orders were first compared, the lowest one's relaxation strains the crystal by up to 1.1%."]}, "run_times": {"this_property": ["Drawing of randomly displaced supercells: 4 s on 4 vCPUs (AMD EPYC).", "r²SCAN+U single point, 141 runs (spin-polarised): from 18 s (60 atoms, 2×2×2 k-mesh) to 13 min (60 atoms, 3×3×3 k-mesh) on 16 vCPUs, summing to 4.3 h.", "r²SCAN+U single point, 4 runs (spin-polarised): from 5.0 min (80 atoms, 2×2×2 k-mesh) to 29 min (80 atoms, 8 k-points) on 16 vCPUs (Intel Xeon), summing to 64 min.", "r²SCAN+U single point (100 atoms, 2×2×2 k-mesh, spin-polarised): 46 min on 32 vCPUs (Intel Xeon).", "r²SCAN+U single point, with its SCF unconverged (100 atoms, 2×2×2 k-mesh, spin-polarised): 14 min on 16 vCPUs (Intel Xeon).", "PBEsol+U single point, 4 runs (20 atoms, spin-polarised): from 15 s (24 k-points, light settings) to 48 s (48 k-points) on 4 vCPUs (Intel Xeon), summing to 2.0 min.", "PBEsol+U single point (20 atoms, 192 k-points, spin-polarised): 31 s on 16 vCPUs (Intel Xeon).", "PBEsol+U search for the lowest filling of the orbitals, 2 runs (20 atoms, 18 k-points, spin-polarised, light settings): 20 s to 2.2 min each on 4 vCPUs (Intel Xeon).", "PBEsol+U relaxation (20 atoms, 108 k-points, spin-polarised, 6 steps): 58 s on 16 vCPUs (Intel Xeon).", "PBEsol+U single point with band energies, 2 runs (20 atoms, 192 k-points, spin-polarised): 18 s (bands at 60 k-points) and 2.2 min (bands at 304 k-points) on 16 vCPUs.", "PBEsol+U DFPT permittivity and Born charges with their ground state (20 atoms, 108 k-points, further k-points of its own for the field's response, spin-polarised): 2.8 min on 16 vCPUs (Intel Xeon).", "phono3py and FourPhonon, phonon Boltzmann transport with three-phonon scattering and randomly sampled four-phonon processes, after a fit of force constants to given forces (10 atoms, 1,089 three-phonon q-points): 21 min on 16 vCPUs (AMD EPYC).", "Together these used 122 vCPU-hours."]}}